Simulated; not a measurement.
{"formula": "YBi2InO6", "space_group": "P2_1/c", "property": "Seebeck coefficient against doping and temperature", "of": {"carriers": "holes"}, "method": {"name": "Boltzmann equation at a constant relaxation time, on r²SCAN's bands with spin–orbit coupling", "program": "The DFT code and BoltzTraP2 26.3.1", "known_error": "In our only tests with gaps over 1 eV in r²SCAN, on three oxides and TiCoSb, whose gaps reach 2.2 eV, it fell short of all 14 measured coefficients, typically by a third. Our checks add no k-points between the lines that a note describes, so a value can occasionally be off by several times what they show, above all where many bands cross near an edge, as in a supercell."}, "notes": ["Each mass is that of one parabolic band with as many holes and the same conductivity or Seebeck coefficient.", "The values without an axis are for grains of all orientations side by side. In so low a symmetry the axes are the conductivity's principal ones, which are found anew at each doping and temperature.", "While one sign of carrier conducts, the coefficient depends on how the relaxation time changes with energy, and not on its length. The second set of values has scattering in proportion to the density of states, which in doped crystals missed measurements by more, nearly always falling short, and sometimes had the wrong sign.", "Doping only moves the Fermi level in the static crystal's bands, which is crude at 10²¹ per cm³. Phonon drag and polarons are left out, and whether the crystal can be so doped or so heated isn't calculated.", "The remaining notes are on the crystal's structure and ground state.", "With spin–orbit coupling a gap in r²SCAN is usually too narrow, so it needn't be nearer the real one than the gap without."], "caution": "Some of these results are doubtful; see the notes after them.", "values": {"net_doping_per_cm3": [1e+18, 1e+19, 1e+20, 1e+21], "seebeck_coefficient_microvolt_per_K": {"300 K": [736, 538, 342, 159], "600 K": [801, 603, 405, 207], "900 K": [825, 627, 428, 228]}, "seebeck_coefficient_with_scattering_by_density_of_states_microvolt_per_K": {"300 K": [674, 476, 283, 135], "600 K": [781, 583, 386, 198], "900 K": [818, 620, 421, 224]}, "seebeck_coefficient_by_axis_microvolt_per_K": {"best conducting": {"300 K": [741, 543, 347, 164], "600 K": [808, 609, 411, 213], "900 K": [830, 632, 433, 233]}, "second": {"300 K": [709, 511, 316, 138], "600 K": [784, 585, 388, 194], "900 K": [815, 617, 418, 220]}, "third": {"300 K": [792, 593, 394, 186], "600 K": [813, 615, 416, 209], "900 K": [828, 629, 430, 228]}}, "conductivity_over_relaxation_time_1e18_per_ohm_m_s": {"300 K": [0.0081, 0.081, 0.8, 7.1], "600 K": [0.0066, 0.066, 0.65, 6.2], "900 K": [0.0057, 0.057, 0.56, 5.4]}, "conductivity_over_relaxation_time_by_axis_1e18_per_ohm_m_s": {"best conducting": {"300 K": [0.012, 0.12, 1.2, 11], "600 K": [0.011, 0.11, 1.1, 10], "900 K": [0.0093, 0.093, 0.93, 9.0]}, "second": {"300 K": [0.0089, 0.089, 0.86, 6.9], "600 K": [0.006, 0.06, 0.59, 5.5], "900 K": [0.0048, 0.048, 0.48, 4.5]}, "third": {"300 K": [0.003, 0.03, 0.31, 3.3], "600 K": [0.0032, 0.032, 0.32, 3.1], "900 K": [0.0028, 0.028, 0.28, 2.7]}}, "fermi_level_below_the_valence_band_top_eV": {"300 K": [-0.16, -0.1, -0.04, 0.03], "600 K": [-0.37, -0.25, -0.13, 0.0], "900 K": [-0.6, -0.42, -0.24, -0.05]}, "conductivity_mass_in_electron_masses": {"300 K": [3.5, 3.5, 3.5, 3.9], "600 K": [4.3, 4.3, 4.3, 4.5], "900 K": [5.0, 5.0, 5.0, 5.2]}, "seebeck_mass_in_electron_masses": {"300 K": [6.5, 6.5, 6.6, 6.7], "600 K": [5.4, 5.4, 5.4, 5.1], "900 K": [4.4, 4.4, 4.3, 4.1]}, "highest_power_factor_over_relaxation_time_1e10_W_per_m_K2_s": {"300 K": 18, "600 K": 27, "900 K": 28}, "doping_at_that_power_factor_per_cm3": {"300 K": 9e+20, "600 K": 1e+21, "900 K": 1e+21}, "seebeck_coefficient_at_that_power_factor_microvolt_per_K": {"300 K": 165, "600 K": 207, "900 K": 228}, "gap_of_these_bands_eV": 2.96}, "structure": {"cell": {"a": 5.666, "b": 6.14, "c": 10.007, "beta": 124.36}, "sites": [["Y", "2a", 0, 0, 0], ["Bi", "4e", 0.2351, 0.0351, 0.7475], ["In", "2d", 0.5, 0, 0.5], ["O", "4e", 0.1117, 0.1774, 0.4399], ["O", "4e", 0.2729, 0.6872, 0.4354], ["O", "4e", 0.3957, 0.0491, 0.2554]], "relaxed_in": "r²SCAN", "starting_structure": "a calculated one from the Alexandria database"}, "ground_state": {"method": "r²SCAN", "program": "dft", "energy_above_hull_meV_per_atom": 57, "magnetic_order": "none"}, "notes_on_the_results": {"notes": ["The bands have a gap of 2.96 eV, against a gap of 3.35 eV without spin–orbit coupling.", "Within 0.3 eV of their top, the valence bands have maxima at the zone-boundary point k = (0.5, 0, 0) (one valley), at the zone-boundary point k = (0, 0, 0.5) (one valley, 0.04 eV lower) and at the zone-boundary point k = (0, 0.5, 0) (one valley, 0.19 eV lower). Here k is in the reciprocal axes of the conventional cell. Valleys with a barrier of under 15 meV between them count as one. Where two bands cross, the interpolation can make the crossing look like a valley.", "The sums count the calculated bands' states within 1.2 eV of the band edges, with BoltzTraP2's limit on the Fermi function's argument (fd._FD_XMAX) set to 60. For the second set, our script finds the mean squared velocity at each energy in bins of 0.005 meV, on up to eight randomly shifted k-meshes.", "BoltzTraP2 interpolated the bands from 1,127 k-points that symmetry leaves distinct, and misses further points near the edges by about 1 meV. The crystal's lattice planes lie up to 8.3 Å apart, so each k-point near a band edge was put on a line of 16 across the zone, at right angles to those planes. As a check, the sums were repeated with lines of half as many, and with a Fourier series that is smoother from one line to the next, each time with other random shifts. That changes the given tables of Seebeck coefficients and conductivities by 1% or less, with a coefficient's size taken as at least 86 μV/K and at most 500.", "The highest power factor is sought among the dopings of 10¹⁷ to 10²¹ per cm³ that give the coefficient the carriers' own sign, and leave the Fermi level within 0.5 eV of the gap. At 600 and 900 K it is still rising at one of those limits.", "The remaining notes are on the crystal's structure and ground state.", "Without spin–orbit coupling, a wide gap in r²SCAN of an oxide of Bi is typically within about 10% of the measured edge of absorption."]}, "run_times": {"this_property": ["r²SCAN+SOC single point with band energies, 2 runs (20 atoms, 36 k-points): 49 s (bands at 45 k-points) and 53 s (bands at 167 k-points) on 16 vCPUs.", "r²SCAN+SOC single point with band energies, 5 runs (20 atoms, 36 k-points, bands at 189 k-points): 1.9 to 4.8 min each on 16 vCPUs (Intel Xeon), summing to 14 min.", "BoltzTraP2, band interpolation and Boltzmann transport, 3 runs (20 atoms, 10 bands): from 15 s to 19 s (both of those: 1,127 irreducible k-points) on 4 vCPUs (AMD EPYC), summing to 50 s.", "BoltzTraP2, band interpolation and search for valleys (20 atoms, 10 bands, 188 irreducible k-points): 3 s on 4 vCPUs (AMD EPYC).", "Together these used 4.4 vCPU-hours."]}}